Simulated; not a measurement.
{"title": "Diffusion of Pt through WC, by W vacancies", "series": ["Guests in WC, on the W site", "Pt in conducting carbides, on a metal's site"], "method": "Plane-wave PAW DFT in our DFT code, in a neutral periodic cell of the ideal crystal, of fixed size, at 0 K, with no zero-point energy or spin–orbit coupling. The learned potential PET-OMat-S 1.0 proposed starting structures, and gives none of the values. r²SCAN relaxed them with quicker settings: a 2×2×2 k-mesh, a smearing of 0.2 eV, coarser grids, larger cores for a host's late metals, and plane waves that fade out around 390 eV. r²SCAN's energies are single points at those structures, on a 6×6×6 mesh (interpolated from a coarser one) with that cutoff at 570 eV and a search for lower electronic and magnetic states, and are extrapolated from a smearing of 0.1 eV to none. PBEsol, RPBE and optB86b-vdW gave single points on the coarse mesh, with spin only where r²SCAN has moments and with those structures stretched to each one's own lattice, and take r²SCAN's correction for the mesh.", "search": "The potential found 22 forms and tried 121 paths between them. r²SCAN then made 22 relaxations, screened the saddles that could matter by single points, and made 14 climbing-image elastic bands, from bent starts. No saddle's vibrations were calculated. The search allows one vacancy, within 5.2 Å of the guest, and at most one host atom on a wrong site, so it leaves out clusters of vacancies. This is diffusion through the perfect lattice, while in a real film grain boundaries are often much faster.", "definitions": "The migration barrier is the highest saddle of the lowest path found on which the guest can travel without end, over the defect's lowest form. The pair has to travel as a whole, so the vacancy must also get round the guest, or leave it and come back. A binding energy is positive where the two attract. The activation energies are the highest saddle over the lone guest on its site, with and without the cost of making the vacancy, and hold at low temperature while few guests are paired. But where a vacancy costs less than the binding energy, most guests on these sites are paired in equilibrium, so the one with equilibrium vacancies counts from the pair, and equals the migration barrier. Clusters aren't allowed for. A guest that prefers another sort of site has to pay that difference too. A removed host atom goes to a reservoir at either of two limits. Each is where the host meets that pure element (body-centred cubic W; diamond) or, if that comes first, where the other element's vacancies cost nothing. Each method has its own limits, which are named as in r²SCAN. These are outer bounds, which ignore antisites, the host's other compounds and any that the guest would form. A relaxation volume is by how much the defect would swell the crystal at a fixed shape (which the bulk modulus also assumes), and directions are on the conventional cell's three axes.", "known_errors": "Against measurements, the main method's activation energies with equilibrium vacancies, taken at a pure element's chemical potential or midway between the two and not at these records' narrower limits, were 51% off on average (2.25 eV, and at worst 101% too high, for Mo in MoSi₂) for 10 cases in TiC, ZrC, NbC, NiAl, MoSi₂, TiSi₂, CoSi₂ and TiN, and 9 were too high. That misses our mark for the values. The other functionals erred alike. The cell's size and the search's limits explain a part. The rest, which wasn't tested, is probably that real samples are off stoichiometry, and diffuse by clusters of defects or along boundaries. So diffusion in a real film may be many decades faster. The barrier wasn't checked apart from the other terms. In tests, a final mesh 1.6 times as dense moved 9 barriers by 0.01 eV on average (0.4% of their size, and 0.03 eV at most), and 21 vacancies' formation energies by 0.03 eV on average (1.4% of their size, and 0.13 eV at most). Cells of twice the size moved 14 barriers by 0.09 eV on average (3.0% of their size, and 0.39 eV at most), and 12 vacancies' formation energies by 0.07 eV on average (2.3% of their size, and 0.29 eV at most). VASP in our DFT code's place moved 7 barriers by 0.01 eV on average (0.3% of their size, and 0.02 eV at most), and 4 vacancies' formation energies by 0.01 eV on average (0.3% of their size, and 0.02 eV at most). The search can miss a lower path or form. Of 53 routes that a test searched again, twice as hard and with other potentials, 4 ended with a saddle or a resting form over 0.1 eV lower, and 2 with one that much higher, by up to 23% of the barrier. Binding energies are less sure in proportion. The denser mesh moved 7 of them by 0.03 eV on average (9% of their size, and 0.06 eV at most), and the larger cells moved 10 by 0.04 eV (10%, and 0.14 eV at most).", "host": {"name": "WC", "structure": "WC type", "space_group": "P-6m2 (187)", "r²SCAN lattice constants, Å": [2.913, 2.913, 2.836], "r²SCAN bulk modulus, GPa": 404, "supercell": "128 sites, at least 11.34 Å from their images", "formation energy, eV per atom": {"r²SCAN": -0.23, "PBEsol": -0.25, "RPBE": -0.2, "optB86b-vdW": -0.25}, "r²SCAN mean Bader charges, e": {"W": 1.49, "C": -1.49}, "r²SCAN chemical potentials, in eV from the pure elements'": {"W-rich": {"W": 0.0, "C": -0.46}, "C-rich": {"W": -0.46, "C": 0.0}}}, "values": {"migration barrier, eV": {"r²SCAN": 4.09, "PBEsol": 4.2, "RPBE": 3.98, "optB86b-vdW": 4.1}, "vacancy's formation energy, eV": {"against pure W": {"r²SCAN": 6.5, "PBEsol": 6.75, "RPBE": 6.06, "optB86b-vdW": 6.54}, "W-rich": {"r²SCAN": 6.5, "PBEsol": 6.75, "RPBE": 6.06, "optB86b-vdW": 6.54}, "C-rich": {"r²SCAN": 6.04, "PBEsol": 6.26, "RPBE": 5.66, "optB86b-vdW": 6.05}}, "activation energy with equilibrium vacancies, eV": {"W-rich": {"r²SCAN": 9.65, "PBEsol": 10.03, "RPBE": 9.12, "optB86b-vdW": 9.7}, "C-rich": {"r²SCAN": 9.19, "PBEsol": 9.53, "RPBE": 8.72, "optB86b-vdW": 9.21}}, "binding energy of the lowest pair, eV": {"r²SCAN": 0.94, "PBEsol": 0.92, "RPBE": 0.92, "optB86b-vdW": 0.94}, "activation energy at a fixed concentration of vacancies, eV": {"r²SCAN": 3.15, "PBEsol": 3.27, "RPBE": 3.06, "optB86b-vdW": 3.16}, "r²SCAN binding energy of a pair 5.05 Å apart, partly with the quicker settings, eV": 0.17, "the path's highest hop that moves the guest": {"in which": "the guest moves 2.86 Å", "its top over the lowest pair, eV": {"r²SCAN": 3.64, "PBEsol": 3.73, "RPBE": 3.44, "optB86b-vdW": 3.59}}, "directions": "That barrier is for travel within the (0 0 1) plane or any equivalent. A vacancy that goes further than 5.2 Å from the guest wasn't tried, and might open more directions at that barrier.", "migration barrier in all three dimensions (an upper bound), eV": {"r²SCAN": 4.54, "PBEsol": 4.54, "RPBE": 4.33, "optB86b-vdW": 4.43}, "agreement": "r²SCAN, PBEsol, RPBE and optB86b-vdW put the migration barrier from 3.98 to 4.20 eV, a spread of 5% of r²SCAN's value."}, "rates": {"about": "Each is log₁₀ of a rate in s⁻¹, as ν exp(−E/kT) with that functional's energy. ν is 3.5 THz, the frequency in a sine-shaped well of the limiting hop's r²SCAN height, length and mass. That leaves out the entropy and the number of equivalent hops, which can add two or more decades, and an error of 0.1 eV is 0.75 decades at 400 °C.", "one pair's passages over the highest saddle": {"100 °C": {"r²SCAN": -42.7, "PBEsol": -44.1, "RPBE": -41.2, "optB86b-vdW": -42.8}, "400 °C": {"r²SCAN": -18.1, "PBEsol": -18.9, "RPBE": -17.2, "optB86b-vdW": -18.2}, "800 °C": {"r²SCAN": -6.7, "PBEsol": -7.2, "RPBE": -6.1, "optB86b-vdW": -6.7}}}, "the lowest form, in r²SCAN": {"form": "The guest is on a site of W, 0.19 Å from its centre. Empty site: W (2.6 Å from the guest).", "guest's nearest atoms' distances, Å": {"C": [2.17, 2.17, 2.17, 2.42, 2.43, 2.43]}, "guest's Bader charge, e": 0.1, "guest's Bader volume, Å³": 15.6, "guest's moment, μB": 0.0, "relaxation volume, Å³": -1.5, "atoms around the guest (x y z from it, Å)": "C 1.57 -0.91 1.19; C -1.58 -0.91 1.19; C 0.00 1.82 1.19; C 1.52 -0.88 -1.65; C 0.00 1.77 -1.66; C -1.54 -0.88 -1.66; W 1.47 -2.51 -0.19; W 2.91 -0.02 -0.19; W -1.47 -2.51 -0.19; W 1.44 2.53 -0.19; W -2.91 -0.02 -0.19; W -1.44 2.53 -0.19; W 0.00 0.00 -3.02"}, "the highest saddle, in r²SCAN": {"on a hop in which": "an atom of W moves 2.81 Å", "that atom's nearest atoms' distances, Å": {"C": [1.95, 1.95, 2.45, 2.45, 2.46, 2.46], "W": [2.47]}, "guest's nearest atoms' distances, Å": {"C": [2.23, 2.23, 2.23, 2.23, 2.32, 2.33], "W": [2.82, 2.82, 2.85, 2.85]}, "guest's Bader charge, e": 0.11, "guest's Bader volume, Å³": 15.1, "guest's moment, μB": 0.0, "relaxation volume, Å³": 1.2, "atoms around the guest (x y z from it, Å)": "C -1.42 -0.95 -1.43; C 0.12 1.71 -1.43; C -1.42 -0.95 1.43; C 0.12 1.71 1.43; C 1.51 -0.87 1.54; C 1.51 -0.87 -1.54; W -2.82 -0.09 0.00; W -1.33 2.48 0.00; W 0.10 -0.06 -2.85; W 0.10 -0.06 2.85; W -1.31 -2.60 0.00; W 1.60 2.43 0.00; W 2.54 -1.47 0.00"}, "path": {"about": "Energies here are r²SCAN's with the quicker settings, over form A, which is the lowest with the final ones. These hops can be repeated without end, and each round advances the guest by 2.52 Å along [2 1 0] on average.", "forms": {"A": {"energy, eV": 0.0, "form": "The guest is on a site of W, 0.19 Å from its centre. Empty site: W (2.6 Å from the guest)."}, "B": {"energy, eV": 0.36, "form": "The guest is on a site of W, 0.03 Å from its centre. Empty site: W (2.9 Å from the guest)."}}, "hops": [{"from": "B", "to": "B", "in which": "an atom of W moves 2.81 Å", "top, eV": 4.0}, {"from": "B", "to": "B", "in which": "an atom of W moves 2.86 Å", "top, eV": 3.9}, {"from": "B", "to": "B", "in which": "the guest moves 2.86 Å", "top, eV": 3.61}]}, "run_times": ["r²SCAN relaxation of the perfect supercell, in our DFT code (128 atoms): 47 s on 16 vCPUs (AMD EPYC).", "r²SCAN single points at the full cutoff, on the fine mesh with a search for lower electronic states, and on the coarse mesh, in our DFT code, 8 runs (127 to 128 atoms): 753 to 4,001 s each on 16 vCPUs (AMD EPYC, Intel Xeon).", "single points in PBEsol, RPBE, optB86b-vdW, in our DFT code, 4 runs (127 to 128 atoms): 176 to 2,528 s each on 8 vCPUs (AMD EPYC, Intel Xeon).", "relaxations of a reference crystal or molecule in each functional, in our DFT code, 8 runs (1 to 8 atoms): 9 to 70 s each on 8 vCPUs (AMD EPYC, Intel Xeon).", "a search for forms and paths with the learned potential PET-OMat-S 1.0, which only proposes structures (127 atoms): 1,551 s on 8 vCPUs (AMD EPYC).", "a stretch of the search for the lowest path, which is many r²SCAN relaxations and elastic bands, in our DFT code, 4 runs (127 atoms): 121 to 2,920 s each on 16 vCPUs (AMD EPYC, Intel Xeon).", "a search for single sites' forms with the learned potential PET-OMat-S 1.0, which only proposes structures, 2 runs (127 to 128 atoms): 58 to 351 s each on 4 vCPUs (AMD EPYC).", "r²SCAN relaxations of one site, in our DFT code, 2 runs (127 to 128 atoms): 47 to 79 s each on 8 vCPUs (AMD EPYC)."]}